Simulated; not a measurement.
{"formula": "NaCaFe2Si4O12", "space_group": "P1", "property": "effective masses", "method": {"name": "r²SCAN+U without spin–orbit coupling or phonons, as the bare bands' conductivity masses, averaged over each edge's carriers at 300 K", "program": "The DFT code and BoltzTraP2 26.3.1"}, "notes": ["A carrier's mass is the harmonic mean over directions.", "The distance to the next band is the least at one k-point, among the states within 0.1 eV of the edge.", "The moments are held in their order, which a real crystal may have lost at 300 K. Another order, even of nearly the same energy, can halve or double a heavy mass.", "Values are capped at 50 mₑ. A heavier mass is only rough, and the interpolation's noise can make it far too light.", "These masses can depend strongly on the U, and with the same U two codes differed by a quarter in one of our tests. Real carriers in such a crystal may hop as small polarons, which are left out.", "The remaining notes are on the crystal's structure and ground state.", "In our tests on oxides, the gap in r²SCAN with a U missed measured ones by 0.5 eV on average, and was about as often too wide as too narrow.", "r²SCAN+U can choose the wrong magnetic order, or give one to a crystal that really has none.", "With a U, an order of the d orbitals can distort a crystal far more than it really does."], "caution": "Some of these results are doubtful; see the notes after them.", "structure": {"cell": {"a": 5.29, "b": 6.563, "c": 6.64, "alpha": 84.57, "beta": 77.97, "gamma": 77.97}, "sites": [["Na", "1a", 0, 0, 0], ["Ca", "1a", 0.5083, 0.6037, 0.4039], ["Fe", "1a", 0.0055, 0.3942, 0.6105], ["Fe", "1a", 0.4985, 0.201, 0.8029], ["Si", "1a", 0.0196, 0.4977, 0.082], ["Si", "1a", 0.4925, 0.1039, 0.319], ["Si", "1a", 0.5122, 0.6819, 0.9019], ["Si", "1a", 0.9841, 0.9232, 0.5038], ["O", "1a", 0.0701, 0.6896, 0.5907], ["O", "1a", 0.1215, 0.3299, 0.906], ["O", "1a", 0.248, 0.6396, 0.0738], ["O", "1a", 0.2589, 0.9656, 0.3432], ["O", "1a", 0.413, 0.2689, 0.4981], ["O", "1a", 0.4399, 0.9153, 0.8074], ["O", "1a", 0.5651, 0.1924, 0.0861], ["O", "1a", 0.5905, 0.5021, 0.7374], ["O", "1a", 0.7474, 0.6625, 0.0357], ["O", "1a", 0.7561, 0.93, 0.3641], ["O", "1a", 0.8844, 0.1027, 0.6693], ["O", "1a", 0.9299, 0.4105, 0.3112]], "relaxed_in": "r²SCAN+U (U = 2.5 eV on Fe)", "starting_structure": "a calculated one from the Materials Project"}, "values": {"electron_mass_mₑ": "over 50", "electron_masses_by_direction_mₑ": {"at 2° from b": "over 50", "at 6° from [10−1]": "over 50", "at 19° from [101]": "over 50"}, "electron_density_of_states_mass_mₑ": 26, "effective_density_of_conduction_states_at_300_K_per_cm3": 3.4e+21, "distance_to_the_next_conduction_band_of_its_spin_eV": 0.09, "hole_mass_mₑ": "over 50", "hole_masses_by_direction_mₑ": {"at 10° from the normal to the ab plane": "over 50", "at 28° from the normal to the bc plane": "over 50", "at 19° from b": "over 50"}, "hole_density_of_states_mass_mₑ": 25, "effective_density_of_valence_states_at_300_K_per_cm3": 3.1e+21, "distance_to_the_next_valence_band_of_its_spin_eV": 1.31}, "ground_state": {"method": "r²SCAN+U", "program": "dft", "energy_above_hull_meV_per_atom": 1, "magnetic_order": "antiferromagnetic"}, "notes_on_the_results": {"notes": ["Electrons: 250 mₑ at 2° from b, 2100 at 6° from [10−1] and 14000 at 19° from [101], with a harmonic mean of 660. Their density-of-states mass, with all bands and valleys, is 26.2 mₑ. At the edge's own wavevector, the next band of its spin lies 0.09 eV higher. Among the states within 0.1 eV of the edge, that vertical distance is no smaller.", "Holes: 230 mₑ at 10° from the normal to the ab plane, 450 at 28° from the normal to the bc plane and 3500 at 19° from b, with a harmonic mean of 430. Their density-of-states mass, with all bands and valleys, is 24.8 mₑ. At the edge's own wavevector, the next band of its spin lies 1.40 eV lower. Among the states within 0.1 eV of the edge, that vertical distance falls to about 1.31 eV.", "The magnetic cell is twice as large as the crystal's primitive cell. That folds the bands, so the next band can be the same one, brought from another wavevector.", "The remaining notes are on the crystal's structure and ground state.", "The crystal's relaxation began in space group C2 with 20 atoms in the primitive cell, and didn't keep that symmetry.", "The pattern of the opposed spins is in doubt, since the order that was lowest in rougher runs seems to lack a change of structure by which the ground state gained."], "on_the_method": {"known_error": "We have no test on magnets or on bands as narrow as its electrons' and holes', whose masses depend strongly on the functional and the U, and whose real carriers often hop as small polarons."}}, "run_times": {"this_property": ["r²SCAN+U single point with band energies, 4 runs (40 atoms, 120 k-points, spin-polarised): from 85 s (bands at 40 k-points) to 6.4 min (bands at 320 k-points) on 16 vCPUs (AMD EPYC), summing to 16 min.", "BoltzTraP2, band interpolation and Boltzmann transport (40 atoms, 8 bands, 74 irreducible k-points): 4 s on 4 vCPUs (AMD EPYC).", "Together these used 4.3 vCPU-hours."]}}